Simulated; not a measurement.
{"formula": "K2Zn(NH2)4", "space_group": "P2_1/c", "property": "electric field gradients and quadrupole couplings", "method": {"name": "r²SCAN", "program": "dft", "known_error": "In our tests on 74 crystals, 83 quadrupole couplings of various elements lay typically 10% from the measured ones, and within 25% four times in five, though small ones can be far off."}, "notes": ["The gradients are for atoms at rest. Vzz is the tensor's principal value of largest size. A coupling is the size of eQVzz/h, for the isotope's tabulated quadrupole moment Q (Stone, IAEA, INDC(NDS)-0833, 2021). A site's number counts its element's sites in the structure's order.", "Our tests had no ²H, and no ¹⁴N in a molecule. Where water or a CH₃, NH₃ or NH₄ group turns, a measured coupling is an average, and can be far smaller.", "The remaining notes are on the crystal's structure and ground state.", "The gap in r²SCAN is typically 20 to 30% too narrow, by our tests."], "caution": "Some of these results are doubtful; see the notes after them.", "structure": {"cell": {"a": 7.395, "b": 6.81, "c": 13.212, "beta": 103.36}, "sites": [["K", "4e", 0.0917, 0.1391, 0.396], ["K", "4e", 0.4039, 0.6491, 0.0984], ["Zn", "4e", 0.1991, 0.2123, 0.1528], ["N", "4e", 0.0635, 0.7232, 0.4391], ["N", "4e", 0.2167, 0.0354, 0.7375], ["N", "4e", 0.2813, 0.5163, 0.7514], ["N", "4e", 0.3826, 0.2395, 0.0573], ["H", "4e", 0.0947, 0.5953, 0.4796], ["H", "4e", 0.1526, 0.7217, 0.3906], ["H", "4e", 0.2057, 0.643, 0.7422], ["H", "4e", 0.115, 0.018, 0.7774], ["H", "4e", 0.407, 0.5634, 0.742], ["H", "4e", 0.3817, 0.1051, 0.0226], ["H", "4e", 0.3344, 0.0158, 0.7944], ["H", "4e", 0.4884, 0.7451, 0.3938]], "relaxed_in": "r²SCAN", "starting_structure": "a calculated one from the Materials Project"}, "values": {"sites": {"K1": {"Vzz_1e21_V_per_m2": 2.76, "asymmetry": 0.27, "isotope": "39K", "quadrupole_coupling_size_MHz": 4.03, "highest_NQR_line_MHz": 2.04}, "K2": {"Vzz_1e21_V_per_m2": 1.85, "asymmetry": 0.6, "isotope": "39K", "quadrupole_coupling_size_MHz": 2.7, "highest_NQR_line_MHz": 1.43}, "Zn": {"Vzz_1e21_V_per_m2": -2.24, "asymmetry": 0.48, "isotope": "67Zn", "quadrupole_coupling_size_MHz": 6.6, "highest_NQR_line_MHz": 1.9}, "N1": {"Vzz_1e21_V_per_m2": -6.3, "asymmetry": 0.81, "Vzz_axis": "at 80° to the line to its nearest atom, an H", "isotope": "14N", "quadrupole_coupling_size_MHz": 3.12, "highest_NQR_line_MHz": 2.97}, "N2": {"Vzz_1e21_V_per_m2": -7.36, "asymmetry": 0.69, "Vzz_axis": "at 84° to the line to its nearest atom, an H", "isotope": "14N", "quadrupole_coupling_size_MHz": 3.64, "highest_NQR_line_MHz": 3.35}, "N3": {"Vzz_1e21_V_per_m2": -7.02, "asymmetry": 0.74, "Vzz_axis": "at 82° to the line to its nearest atom, an H", "isotope": "14N", "quadrupole_coupling_size_MHz": 3.47, "highest_NQR_line_MHz": 3.24}, "N4": {"Vzz_1e21_V_per_m2": -6.55, "asymmetry": 0.82, "Vzz_axis": "at 82° to the line to its nearest atom, an H", "isotope": "14N", "quadrupole_coupling_size_MHz": 3.24, "highest_NQR_line_MHz": 3.09}, "H1": {"Vzz_1e21_V_per_m2": 3.77, "asymmetry": 0.1, "isotope": "2H", "quadrupole_coupling_size_MHz": 0.261, "highest_NQR_line_MHz": 0.202}, "H2": {"Vzz_1e21_V_per_m2": 3.72, "asymmetry": 0.11, "isotope": "2H", "quadrupole_coupling_size_MHz": 0.257, "highest_NQR_line_MHz": 0.2}, "H3": {"Vzz_1e21_V_per_m2": 3.76, "asymmetry": 0.11, "isotope": "2H", "quadrupole_coupling_size_MHz": 0.26, "highest_NQR_line_MHz": 0.202}, "H4": {"Vzz_1e21_V_per_m2": 3.77, "asymmetry": 0.12, "isotope": "2H", "quadrupole_coupling_size_MHz": 0.26, "highest_NQR_line_MHz": 0.203}, "H5": {"Vzz_1e21_V_per_m2": 3.88, "asymmetry": 0.12, "isotope": "2H", "quadrupole_coupling_size_MHz": 0.268, "highest_NQR_line_MHz": 0.209}, "H6": {"Vzz_1e21_V_per_m2": 3.79, "asymmetry": 0.1, "isotope": "2H", "quadrupole_coupling_size_MHz": 0.262, "highest_NQR_line_MHz": 0.203}, "H7": {"Vzz_1e21_V_per_m2": 3.85, "asymmetry": 0.12, "isotope": "2H", "quadrupole_coupling_size_MHz": 0.266, "highest_NQR_line_MHz": 0.208}, "H8": {"Vzz_1e21_V_per_m2": 3.67, "asymmetry": 0.11, "isotope": "2H", "quadrupole_coupling_size_MHz": 0.254, "highest_NQR_line_MHz": 0.197}}}, "ground_state": {"method": "r²SCAN", "program": "dft", "energy_above_hull_meV_per_atom": 0, "magnetic_order": "none"}, "notes_on_the_results": {"notes": ["By Löwdin's projections, N2's p orbital along the axis of Vzz holds 1.83 electrons, and the two across it 1.40 each on average; N3's p orbital along the axis of Vzz holds 1.82 electrons, and the two across it 1.40 each on average; N4's p orbital along the axis of Vzz holds 1.81 electrons, and the two across it 1.41 each on average. These counts move charge from anions to cations, so they compare only between sites with like neighbours, and to about 0.03 electron. In our tests such counts followed large changes of a gradient, but not always those of about 10%.", "Where the asymmetry is near 1, Vzz's sign and axis say little."]}, "run_times": {"this_property": ["r²SCAN single point with electric field gradients (60 atoms, 60 k-points): 21 s on 16 vCPUs (AMD EPYC).", "r²SCAN single point (60 atoms, 60 k-points): 24 s on 16 vCPUs (AMD EPYC).", "Together these used 12 vCPU-minutes."]}}